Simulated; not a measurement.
{"formula": "Pd3Au3Te8", "space_group": "R-3m", "property": "electric field gradients and quadrupole couplings", "method": {"name": "r²SCAN+rVV10", "program": "our DFT code", "known_error": "These runs use's own PAW data, which differ from the ground state's."}, "notes": ["The gradients are for atoms at rest. Vzz is the tensor's principal value of largest size. A coupling is the size of eQVzz/h, for the isotope's tabulated quadrupole moment Q (Stone, IAEA, INDC(NDS)-0833, 2021). A site's number counts its element's sites in the structure's order.", "Spin–orbit coupling is left out, which can move the gradients at and beside Au and Te. In our tests it moved some heavy elements' by next to nothing, and Bi's in Bi₂Se₃ by over half."], "caution": "Some of these results are doubtful; see the notes after them.", "structure": {"cell": {"a": 8.063, "c": 19.85}, "sites": [["Pd", "9d", 0.5, 0, 0.5], ["Au", "3a", 0, 0, 0], ["Au", "6c", 0, 0, 0.3733], ["Te", "6c", 0, 0, 0.2375], ["Te", "18h", 0.1533, 0.8467, 0.0904]], "relaxed_in": "r²SCAN+rVV10", "starting_structure": "a calculated one from the Alexandria database"}, "values": {"sites": {"Pd": {"Vzz_1e21_V_per_m2": -2.59, "asymmetry": 0.07, "isotope": "105Pd", "quadrupole_coupling_size_MHz": 41.3, "highest_NQR_line_MHz": 12.4}, "Au1": {"Vzz_1e21_V_per_m2": -6.6, "asymmetry": 0.0, "Vzz_axis": "along c", "isotope": "197Au", "quadrupole_coupling_size_MHz": 87.3, "highest_NQR_line_MHz": 43.6}, "Au2": {"Vzz_1e21_V_per_m2": -3.53, "asymmetry": 0.0, "Vzz_axis": "along c (towards a neighbouring Te)", "isotope": "197Au", "quadrupole_coupling_size_MHz": 46.7, "highest_NQR_line_MHz": 23.3}, "Te1": {"Vzz_1e21_V_per_m2": 7.2, "asymmetry": 0.0}, "Te2": {"Vzz_1e21_V_per_m2": 8.44, "asymmetry": 0.64}}}, "ground_state": {"method": "r²SCAN+rVV10", "program": "our DFT code", "energy_above_hull_meV_per_atom": 85, "magnetic_order": "none"}, "notes_on_the_results": {"notes": ["By Löwdin's projections in our DFT code, Au1's d orbitals hold 9.55 electrons, and dxy + dx²−y² − (dxz + dyz)/2 − dz² is +0.02, with z along the axis of Vzz; Au2's d orbitals hold 9.70 electrons, and dxy + dx²−y² − (dxz + dyz)/2 − dz² is +0.01, with z along the axis of Vzz. These counts move charge from anions to cations, so they compare only between sites with like neighbours, and to about 0.03 electron. A positive imbalance makes Vzz more positive, but uneven p orbitals, which aren't counted, often outweigh it.", "The gradient at Pd is what is left of large parts that cancel. In our repeats of gradients over 0.3 × 10²¹ V/m² that passed our other checks, our DFT code's and VASP's sizes differed by over a quarter at 3 of 36 sites of Pd.", "The gradient at Au1 and Au2 is less sure than the known error says. Those of linear gold(I) were 11 to 38% too small, and those of square-planar gold(III) up to 1.9 mm/s off, most of all where the measured one is near zero.", "At Pd, Te1 and Te2, a coarser mesh of k-points may change the gradient by up to a quarter, or by 0.04 × 10²¹ V/m² where it is small."]}, "run_times": {"this_property": ["Our DFT code, r²SCAN+rVV10 single point with electric field gradients (14 atoms, 8×8×8 k-mesh): 3.4 min on 4 vCPUs (Intel Xeon).", "Our DFT code, r²SCAN+rVV10 single point with electric field gradients on a coarser k-mesh as a check (14 atoms, 6×6×6 k-mesh): 34 s on 4 vCPUs (Intel Xeon).", "Our DFT code, r²SCAN+rVV10 single point (14 atoms, 6×6×6 k-mesh): 27 s on 16 vCPUs (Intel Xeon).", "Together these used 23 vCPU-minutes."]}}